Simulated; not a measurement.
{"formula": "SrSn3Te4", "space_group": "Cmmm", "property": "effective masses", "method": {"name": "r²SCAN+rVV10 without spin–orbit coupling or phonons, as the bare bands' conductivity masses, averaged over each edge's carriers at 300 K", "program": "The DFT code and BoltzTraP2 26.3.1"}, "notes": ["A carrier's mass is the harmonic mean over directions.", "The distance to the next band is the least at one k-point, among the states within 0.1 eV of the edge.", "Spin–orbit coupling on its heavy atoms can change the masses markedly.", "Coordinates of k are in the reciprocal axes of the conventional cell.", "The remaining notes are on the crystal's structure and ground state.", "The ground state's two gaps alone don't show whether spin–orbit coupling has inverted the bands.", "With spin–orbit coupling a gap in r²SCAN+rVV10 is usually too narrow, unless the bands are inverted, so it needn't be nearer the real one than the gap without."], "caution": "Some of these results are doubtful; see the notes after them.", "structure": {"cell": {"a": 9.126, "b": 12.884, "c": 4.541}, "sites": [["Sr", "2a", 0, 0, 0], ["Sn", "2b", 0.5, 0, 0], ["Sn", "4f", 0.25, 0.25, 0.5], ["Te", "4h", 0.2579, 0, 0.5], ["Te", "4i", 0, 0.2541, 0]], "relaxed_in": "r²SCAN+rVV10", "starting_structure": "a calculated one from the Alexandria database"}, "values": {"electron_mass_mₑ": 0.16, "electron_masses_by_direction_mₑ": {"along a": 0.12, "along c": 0.14, "along b": 0.27}, "electron_density_of_states_mass_mₑ": 0.25, "effective_density_of_conduction_states_at_300_K_per_cm3": 3.1e+18, "conduction_bottom_at": "zone-boundary point k = (0, 1, 0.5)", "distance_to_the_next_conduction_band_eV": 0.0, "hole_mass_mₑ": 0.062, "hole_masses_by_direction_mₑ": {"along c": 0.048, "along b": 0.069, "along a": 0.077}, "hole_density_of_states_mass_mₑ": 0.068, "effective_density_of_valence_states_at_300_K_per_cm3": 4.5e+17, "valence_top_at": "Γ", "distance_to_the_next_valence_band_eV": 1.44}, "ground_state": {"method": "r²SCAN+rVV10", "program": "dft", "energy_above_hull_meV_per_atom": 42, "magnetic_order": "none"}, "notes_on_the_results": {"notes": ["Spin–orbit coupling may invert these bands, which would make these masses false.", "The remaining notes are on the crystal's structure and ground state.", "In r²SCAN+rVV10, a gap as narrow as this crystal's is often half the real one, or less."], "on_the_method": {"known_error": "Spin–orbit coupling takes much of this crystal's gap, so these masses can be far off, which our tests don't cover."}}, "run_times": {"this_property": ["r²SCAN+rVV10 single point with band energies (8 atoms, 96 k-points, bands at 48 k-points): 17 s on 4 vCPUs (AMD EPYC).", "r²SCAN+rVV10 single point with band energies, 5 runs (8 atoms, 96 k-points): from 11 s (bands at 225 k-points) to 17 s (bands at 320 k-points) on 16 vCPUs (AMD EPYC), summing to 64 s.", "BoltzTraP2, band interpolation and Boltzmann transport (8 atoms, 4 bands, 752 irreducible k-points): 20 s on 4 vCPUs (AMD EPYC).", "Together these used 20 vCPU-minutes."]}}